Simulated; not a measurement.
{"formula": "CuAl3As2Se2", "space_group": "P-4m2", "property": "band gap's change with temperature", "method": {"name": "the non-adiabatic theory of Allen, Heine and Cardona, with r²SCAN's electrons and harmonic phonons from displaced atoms in a supercell, and a learned potential's thermal expansion", "program": "VASP 6.6.1, with our DFT code for the Born charges, the electronic permittivity and the expansion's effect on the gap; UPET 0.3.1 for the learned potentials; phonopy 4.13.0 to test the phonons; and our own scripts for the force constants, the longest polar waves, Fröhlich's estimate and the expansion", "known_error": "In our tests on tetrahedral group IV, III–V and II–VI semiconductors, 12 slopes near 300 K were typically 12% off measurement, mostly too gentle, and 15 zero-point shifts 40% off (most against the values in Miglio et al., arXiv:2011.12765), mostly too large in size, but other crystals may err far more: in LiH the method missed nearly all of the gap's measured fall from 0 to 300 K."}, "notes": ["Each shift, and each change of the cell, is from the static crystal, whose atoms are at rest. A band edge's shift is positive upward in energy. The edges' wave vectors are the ground state's, and a real or warm crystal may order its valleys otherwise. Excitons, spin–orbit coupling and the phonons' anharmonicity are left out.", "The thermal expansion is by the quasi-harmonic approximation to first order, in the learned potential PET-OMAD, on a structure that the potential relaxed and DFT didn't. Its strains are put on the cell that is given, and DFT gives their effect on the gap.", "Such potentials' expansions are typically 10 to 20% off measurement, and sometimes far more, and they often err on which axis expands more.", "The phonons were calculated in one supercell, of 64 atoms and with one wave vector for its electrons, and interpolated to a mesh of 28×28×10, with a correction for longer polar waves.", "The interpolation has the atoms' dipoles but not their quadrupoles, which overstates the piezoelectric coupling to sound, and can steepen the gap's fall by a few hundredths of a meV/K.", "The real gap of some compounds of Cu widens with warming. If this is such a crystal, even the slope's sign may be wrong. After our tests, and with our DFT code, this method gave PbTe +0.03 meV/K in all and −0.08 at a fixed lattice, against a measured +0.3 to +0.5 (quoted in arXiv:1809.02643).", "Fröhlich's binding, αħω, is what the field of the polar phonons alone would give a carrier at its band edge, and is only for comparison. Its mass is the square of the mean of √m over directions and over the edge's bands, a polar phonon's energy from the edge.", "The gap at 300 K is the ground state's gap plus the shift, so it has that gap's error.", "The remaining notes are on the crystal's structure and ground state.", "r²SCAN puts Cu's and Ag's filled d levels too high, so such a compound's gap is typically 0.6 to 1.1 eV too narrow, and can close."], "caution": "Some of these results are doubtful; see the notes after them.", "values": {"slope_at_300_K_meV_per_K": -0.36, "zero_point_shift_meV": -66, "shift_at_300_K_meV": -116, "change_from_0_to_300_K_meV": -50, "band_gap_at_300_K_in_r²SCAN_eV": 1.28, "by_vibrations_at_a_fixed_lattice": {"slope_at_300_K_meV_per_K": -0.27, "zero_point_shift_meV": -68, "shift_at_300_K_meV": -118}, "by_thermal_expansion": {"slope_at_300_K_meV_per_K": -0.1, "zero_point_shift_meV": 2, "shift_at_300_K_meV": 2}, "valence_edge_at_a_fixed_lattice": {"at": "Γ", "slope_at_300_K_meV_per_K": 0.06, "zero_point_shift_meV": 26, "shift_at_300_K_meV": 34}, "conduction_edge_at_a_fixed_lattice": {"at": "Γ", "slope_at_300_K_meV_per_K": -0.21, "zero_point_shift_meV": -41, "shift_at_300_K_meV": -84}, "frohlich_coupling": {"hole": 0.47, "electron": 0.38}, "frohlich_binding_meV": {"hole": 20, "electron": 17}, "frohlich_mass_m_e": {"hole": 0.91, "electron": 0.63}, "mean_electronic_permittivity": 7.6, "mean_static_permittivity": 9.6, "mean_polar_phonon_meV": 43, "mean_phonon_meV": 26, "rms_displacement_along_one_axis_pm": {"Al": {"0 K": 5.2, "300 K": 9.2}, "Cu": {"0 K": 5.4, "300 K": 13.1}, "As": {"0 K": 4.1, "300 K": 8.5}, "Se": {"0 K": 4.2, "300 K": 9.3}}, "volume_change_in_a_learned_potential_percent": {"0 K": 0.49, "300 K": 0.73}, "axes_change_at_300_K_in_a_learned_potential_percent": {"a": 0.27, "c": 0.19}}, "structure": {"cell": {"a": 3.972, "c": 11.271}, "sites": [["Cu", "1a", 0, 0, 0], ["Al", "1d", 0, 0, 0.5], ["Al", "2f", 0.5, 0.5, 0.2469], ["As", "2g", 0, 0.5, 0.3728], ["Se", "2g", 0, 0.5, 0.8779]], "relaxed_in": "r²SCAN", "starting_structure": "a calculated one, made by putting other elements into a structure from the Materials Project or the Crystallography Open Database and relaxing it with the learned potential PET-OMat"}, "ground_state": {"method": "r²SCAN", "program": "our DFT code", "energy_above_hull_meV_per_atom": 10, "band_gap_eV": 1.4, "magnetic_order": "none"}, "notes_on_the_results": {"notes": ["A second learned potential, PET-MAD, gives its own expansion, likewise of a structure that it relaxed, which moves the gap by +1 meV at 0 K and +1 meV at 300 K, with a slope of −0.106 meV/K.", "Halving that mesh moves the shifts at 0 and 300 K by 3 and 2 meV, and the slope by 0.03 meV/K.", "Another valley lies close to the conduction edge, and may shift differently.", "In VASP's runs for the vibrations, the gap between the wave vectors of the ground state's edges is 1.40 eV before any shift."]}, "run_times": {"this_property": ["Our DFT code, r²SCAN single point, 8 runs (8 atoms): from 8 s (128 k-points) to 12 s (200 k-points) on 4 vCPUs (AMD EPYC), summing to 89 s.", "Our DFT code, r²SCAN DFPT permittivity and Born charges with their ground state (8 atoms, 128 k-points, further k-points of its own for the field's response): 95 s on 4 vCPUs (Intel Xeon 6975P-C).", "The learned potential PET-OMAD, relaxation, and quasi-harmonic phonons in supercells (8-atom unit cell): 2.0 min on 4 vCPUs (AMD EPYC).", "Our DFT code, r²SCAN single point with band energies, 7 runs (8 atoms, 50 k-points, bands at 30 k-points): 8 to 10 s each on 4 vCPUs (AMD EPYC), summing to 66 s.", "The learned potential PET-MAD, relaxation, and quasi-harmonic phonons in supercells (8-atom unit cell): 2.5 min on 4 vCPUs (AMD EPYC).", "Our DFT code, r²SCAN single point with band energies, 2 runs (8 atoms, 50 k-points): 6 s (bands at 6 k-points) and 7 s (bands at 8 k-points) on 4 vCPUs (AMD EPYC)."]}}